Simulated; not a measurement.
{"fragment": "SiCH3", "formula": "SiCH3", "face": "Mo₃Si(110)", "about": "Part of a network of reactions for the thermal atomic layer deposition of Mo3Si on itself. The slab was cut from the crystal at rev-vdW-DF2's lattice (a = 4.891 Å), and is 6.7 Å thick, with its lowest 44% of atoms held and Si outermost. In rev-vdW-DF2 it had the lowest surface energy of 15 endings of 5 low-index faces that aren't polar, each in its smallest cell, at chemical potentials midway between those of the film's equilibria with its two neighbouring solids. In rev-vdW-DF2's tests of this slab with Cl, CO and an adatom, a finer k-mesh than the energies' moved an energy of adsorption by up to 0.008 eV (0.5%), a wider cell (where the site was the same) by 0.005 eV (0.3%), and more held layers by 0.05 eV (3.1%), where the percentages are of those energies' mean size.", "method": "Plane-wave PAW DFT. rev-vdW-DF2 made the structures and vibrations, from starts that learned potentials proposed, and r²SCAN+rVV10, optB88-vdW and RPBE are single points on those structures. optB88-vdW is close kin to rev-vdW-DF2, so their agreement shows little, and RPBE has no dispersion, so it binds large fragments too weakly. A star marks what is adsorbed. Each fragment is alone in its cell on a clean face, where a film that grows is crowded and rough. Energies are electronic, with no zero-point energy unless they say so. The slab is Mo48Si24, with its lowest 32 atoms held, in a cell of 1.35 nm² by 22.5 Å, with a dipole correction. Its k-mesh is 2×2 shifted for structures and 3×3 shifted for energies, which are extrapolated from a Gaussian smearing of 0.2 eV. Each energy had a search for lower electronic states. rev-vdW-DF2's also tested for a magnet, and the other methods have spin only where it found one. Free molecules and solids were relaxed in rev-vdW-DF2 too, in cells and meshes of their own, and each method has one cutoff for them and the slab. Atoms count as bonded within 1.22 times the sum of their covalent radii plus 0.1 Å, and hollows of different stacking aren't told apart. Wavenumbers are with the slab held still, so by the reduced mass the stretch of a bond to one of its atoms is too low, by up to about half where that atom is much the lighter.", "search": "The learned potential PET-MAD relaxed 40 starts, which were made by docking it at random sites. It then tried 16 changes to the lowest. Another learned potential relaxed 96 more starts. DFT relaxed 2 of the proposed structures.", "known_errors": ["Against 9 binding energies of H, O and small molecules on Ru, Rh and Ir, derived from measurements, the mean absolute error was 0.33 eV (29% of the mean size) in rev-vdW-DF2, 0.49 (43%) in r²SCAN+rVV10, 0.33 (29%) in optB88-vdW and 0.29 (25%) in RPBE. In rev-vdW-DF2, all of them were too strong. RPBE's error is mostly that of NH₃ and two alkanes, which it binds too weakly or not at all. In rev-vdW-DF2, 7 differences between them of over 0.2 eV (0.61 on average) were 25% off, and 100% had the right sign. So rev-vdW-DF2 missed our pass mark (0.2 eV and 25%, with differences under 50% off and 85% right in sign). Trends between faces are barely tested. No measured case had a halogen, a precursor or a large ligand, or was on Mo or a compound.", "A random 75 early fragments were searched again, about three times as hard and from another seed. In rev-vdW-DF2 that found a state over 0.1 eV lower (3% of a mean formation energy) in 6 of them, by at most 0.8 eV. The larger ones among them had had about 50 to 65 starts on PET-MAD, where later ones have 112."], "formation_energy_eV": {"reaction": "CH4(g) + SiH4(g) → SiCH3* + 2.5 H2(g)", "rev-vdW-DF2": -0.53, "r²SCAN+rVV10": -0.53, "optB88-vdW": -0.41, "RPBE": -0.08, "range": "0.45 eV, 116% of their mean size (0.12 eV without RPBE)", "signs": "agree"}, "in_rev-vdW-DF2": {"bonded": "Si to 2 Mo and 2 Si", "bonds_to_the_slab_Å": {"Si5–Si(s)": [2.47, 2.48], "Si5–Mo(s)": [2.52, 2.52]}, "own_bonds_Å": {"C1–H2": 1.1, "C1–H3": 1.1, "C1–H4": 1.1, "C1–Si5": 1.88}, "bader_charge_e": -0.04, "bader_charges_e": {"C1": -0.71, "H2": 0.04, "H3": 0.03, "H4": 0.04, "Si5": 0.56}, "work_function_eV": {"clean": 4.7, "with_it": 4.4}, "d_band_centre_of_the_bonded_atoms_when_clean_eV": -0.28, "largest_move_of_a_slab_atom_Å": 0.1, "wavenumbers_cm-1": "41 92 98 186 202 272 700 739 758 1216 1396 1399 2949 3030 3038", "poses_and_their_eV_above_it_on_the_structures_mesh": [["Si to 2 Mo and 2 Si", 0.0], ["Si to 3 Mo and 3 Si", 0.2]], "structure_Å": "C1 0.00 0.00 3.24; H2 -0.69 0.77 3.61; H3 -0.31 -0.98 3.62; H4 1.01 0.22 3.60; Si5 0.01 0.00 1.35; Mo(s) 0.42 -1.56 -0.58; Mo(s) -0.38 1.57 -0.58; Si(s) -1.98 -0.65 0.03; Si(s) 2.00 0.65 0.03"}, "run_times": ["a search for a fragment's poses with the learned potential PET-MAD (77 atoms): 124 s on 16 vCPUs (AMD EPYC).", "relaxations with a learned potential, and not DFT (77 atoms): 12 s on one shared H100.", "rev-vdW-DF2 relaxation of a slab, 3 runs (72 to 77 atoms): 31 to 336 s each on 16 vCPUs (AMD EPYC).", "rev-vdW-DF2 single point on a slab, with a search for lower electronic states, 3 runs (72 to 77 atoms): 19 to 394 s each on 16 vCPUs (AMD EPYC).", "r²SCAN+rVV10 single point on a slab, with a search for lower electronic states, 2 runs (72 to 77 atoms): 95 to 216 s each on 16 vCPUs (AMD EPYC).", "optB88-vdW single point on a slab, with a search for lower electronic states, 2 runs (72 to 77 atoms): 30 to 74 s each on 16 vCPUs (AMD EPYC).", "RPBE single point on a slab, with a search for lower electronic states, 2 runs (72 to 77 atoms): 39 to 58 s each on 16 vCPUs (AMD EPYC).", "rev-vdW-DF2 force constants of an adsorbate by finite differences in the DFT code (77 atoms): 718 s on 16 vCPUs (AMD EPYC)."]}